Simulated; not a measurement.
{"formula": "K4P2S6", "space_group": "P2_1/c", "property": "relaxed structure and formation energy", "method": {"name": "r²SCAN+rVV10", "program": "our DFT code"}, "notes": ["A learned potential took the relaxation's first steps, and DFT finished it. No distortion of lower symmetry was looked for, except any that an order of spins or orbitals brings, so the crystal may be unstable against one.", "The hull is built from a list of measured and predicted phases of these elements, in the same method. Most of those were relaxed by a learned potential and then loosely by DFT, which in a few left the potential's cell as it was.", "A label such as K1 counts that element's sites, in the structure's order.", "The formation energy is relative to bcc K, black P (measured enthalpies usually start from red P or else from white P, which lies higher) and orthorhombic S₈.", "The gap in r²SCAN+rVV10 is typically 20 to 30% too narrow, by our tests."], "values": {"formation_energy_eV_per_atom": -1.123, "energy_above_hull_meV_per_atom": 0, "cohesive_energy_eV_per_atom": 3.56, "band_gap_eV": 3.37, "gap_is_direct": false, "least_direct_gap_eV": 3.4, "density_g_per_cm3": 2.11, "volume_Å3_per_atom": 26.91, "magnetic_order": "none", "dimensions_of_bonding": 3, "is_polar": false, "nearest_neighbours_Å": {"P–S": 2.01, "K–S": 3.12}, "neighbours": {"K1": "8 S at 3.21 to 3.70 Å", "K2": "7 S at 3.12 to 3.44 Å and 1 P at 3.31 Å [1 more P at 3.65 Å]", "K3": "7 S at 3.15 to 3.45 Å", "K4": "7 S at 3.17 to 3.73 Å [1 more S at 4.45 Å]", "P1": "3 S (1 at 2.01, 1 at 2.03 and 1 at 2.04 Å) and 1 P at 2.27 Å", "P2": "3 S at 2.03 Å, 1 P at 2.27 Å and 1 K at 3.31 Å", "S1": "1 P at 2.01 Å and 4 K at 3.21 to 3.35 Å", "S2, S5 and S6": "1 P at 2.03 Å and 5 K at 3.12 to 3.45 Å", "S3": "1 P at 2.04 Å and 5 K at 3.22 to 3.73 Å", "S4": "1 P at 2.03 Å and 5 K (4 at 3.17 to 3.28 and 1 at 3.70 Å)"}, "lowest_mixture_of_other_formulas": [{"formula": "K3PS4", "space_group": "Pnma", "share_of_atoms": 0.8, "formation_energy_eV_per_atom": -1.195, "structure_is_from": "the Materials Project"}, {"formula": "K2P2S6", "space_group": "Immm", "share_of_atoms": 0.167, "formation_energy_eV_per_atom": -0.796, "structure_is_from": "the Materials Project"}, {"formula": "P", "share_of_atoms": 0.033}], "energy_above_that_mixture_meV_per_atom": -34}, "structure": {"cell": {"a": 13.067, "b": 11.826, "c": 8.361, "beta": 91.32}, "sites": [["K", "4e", 0.0651, 0.1935, 0.3627], ["K", "4e", 0.2078, 0.6175, 0.7733], ["K", "4e", 0.3253, 0.57, 0.339], ["K", "4e", 0.4055, 0.236, 0.2266], ["P", "4e", 0.0709, 0.5032, 0.4245], ["P", "4e", 0.4279, 0.5329, 0.9377], ["S", "4e", 0.0319, 0.0515, 0.7038], ["S", "4e", 0.1094, 0.6699, 0.4295], ["S", "4e", 0.1781, 0.0962, 0.0362], ["S", "4e", 0.3126, 0.0719, 0.5015], ["S", "4e", 0.4079, 0.6928, 0.0204], ["S", "4e", 0.4536, 0.531, 0.6994]], "relaxed_in": "r²SCAN+rVV10", "before_relaxation": {"source": "a calculated one from the Materials Project", "space_group": "P2_1/c", "cell": {"a": 13.488, "b": 12.083, "c": 8.517, "beta": 91.53}, "sites": [["K", "4e", 0.0648, 0.1971, 0.3598], ["K", "4e", 0.2022, 0.6129, 0.7853], ["K", "4e", 0.3231, 0.5686, 0.3389], ["K", "4e", 0.4122, 0.2356, 0.2244], ["P", "4e", 0.0708, 0.5048, 0.4277], ["P", "4e", 0.4288, 0.531, 0.9371], ["S", "4e", 0.0357, 0.0453, 0.7059], ["S", "4e", 0.1097, 0.6683, 0.4388], ["S", "4e", 0.1743, 0.0938, 0.0374], ["S", "4e", 0.3182, 0.0746, 0.4982], ["S", "4e", 0.4052, 0.6875, 0.0189], ["S", "4e", 0.4548, 0.5301, 0.7023]]}}, "notes_on_the_results": {"notes": ["An estimate puts this formula's other structure higher. It rests on a stored DFT result in ABINIT's r²SCAN, shifted by a fit to the scale of our DFT code's r²SCAN+rVV10. Only the shift depends on a structure that a learned potential relaxed. The nearest is in space group C2/m, and is estimated to lie about 40 meV per atom higher.", "The relaxed crystal is itself among the listed phases, one from the Materials Project, and the Materials Project or the COD lists a sample in its space group.", "No moments survive from a start with parallel spins.", "The band gap is indirect, from a point near k = (0.11, 0, −0.5) to a point near k = (0.01, 0, 0.31). At their nearest, the two edges' k-points lie 0.15 Å⁻¹ apart. The least direct gap lies at a point near k = (0.11, 0, −0.33). Here k is in the reciprocal axes of the conventional cell."], "on_the_method": {"known_error": "On compounds with a large volume per atom in our tests, it missed measured formation enthalpies by 0.06 eV per atom and volumes by 1.7% on average. Its competing phases and elements may have used any of our builds. Put on one zero, their energies agreed within 0.13 meV per atom in nine of ten, but about one magnetic run in fifty ended in another state."}}, "run_times": {"relaxation_and_ground_state": ["The learned potential PET-MAD, first guess at the structure, which DFT may not use (48 atoms): 15 s on 4 vCPUs (Intel Xeon).", "Our DFT code, r²SCAN+rVV10 single point, 2 runs (48 atoms): 20 s (12 k-points, spin-polarised) and 20 s (36 k-points) on 16 vCPUs (AMD EPYC).", "Our DFT code, r²SCAN+rVV10 relaxation (48 atoms, 12 k-points, 6 steps): 23 s on 16 vCPUs (AMD EPYC).", "Our DFT code, r²SCAN+rVV10 single point with band energies, 3 runs (48 atoms, 12 k-points): from 30 s (bands at 27 k-points) to 48 s (bands at 57 k-points) on 16 vCPUs (AMD EPYC), summing to 1.9 min.", "Together these used 47 vCPU-minutes."]}}